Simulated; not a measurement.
{"material": "amorphous Ni₇₁Nb₂₉", "nominal_atomic_percent": {"Nb": 29.0, "Ni": 71.0}, "how_its_cells_were_made": "The learned potential PET-MAD-S 1.6 cooled 6 melts of about 100 atoms (starting temperature 1800 to 2000 K) at 14 to 46 K/ps, with its pressure corrected to DFT's, to 45% of their starting temperature, and then to 300 K in a few ps. VASP, in r²SCAN at one k-point, with collinear spin from a ferromagnetic start, then relaxed each glass's atoms and volume at 0 K. So fast a quench leaves more disorder than a real glass has, and the composition may really crystallise or unmix.", "cell": "Number 1 of 6. One cell's values scatter about the glass's.", "atoms_in_the_cell": {"Nb": 28, "Ni": 69}, "structure": {"method": "A learned potential's quench, relaxed in r²SCAN by VASP.", "cubic_cell_side_angstrom": 10.703, "positions_angstrom": {"Nb": [[1.18, 8.16, 5.91], [7.82, 5.09, 1.74], [0.87, 0.32, 6.98], [2.8, 1.92, 3.7], [9.34, 6.56, 5.9], [3.36, 6.26, 2.07], [6.6, 6.7, 9.55], [3.91, 9.54, 2.77], [5.95, 8.92, 7.34], [8.43, 9.31, 0.27], [6.61, 2.4, 2.15], [1.13, 5.86, 3.93], [9.59, 0.14, 4.44], [8.18, 0.3, 8.27], [9.69, 3.01, 3.0], [2.05, 2.22, 9.09], [4.1, 10.5, 10.48], [10.26, 0.77, 0.25], [7.43, 9.23, 3.3], [0.52, 8.58, 10.64], [5.22, 6.6, 5.2], [4.52, 4.31, 9.55], [0.06, 4.78, 9.31], [2.28, 6.61, 8.46], [7.55, 4.22, 5.07], [4.61, 4.0, 6.18], [9.74, 7.3, 2.11], [4.95, 0.85, 5.91]], "Ni": [[4.27, 3.65, 1.66], [6.77, 2.36, 6.65], [1.85, 8.96, 8.3], [10.62, 7.47, 8.24], [9.85, 2.24, 9.01], [2.72, 1.88, 6.4], [8.73, 2.79, 0.62], [5.12, 8.21, 0.66], [2.62, 4.2, 7.73], [6.49, 3.77, 0.15], [6.99, 6.63, 6.85], [8.85, 3.85, 7.39], [7.33, 0.93, 10.57], [1.72, 0.0, 9.8], [3.52, 4.55, 3.86], [7.32, 0.05, 5.89], [0.64, 5.49, 6.85], [5.32, 9.11, 4.91], [3.84, 6.48, 10.28], [9.25, 6.76, 10.44], [2.86, 5.96, 5.96], [5.8, 4.93, 3.34], [5.55, 5.75, 1.04], [10.28, 9.76, 2.17], [1.95, 10.42, 1.49], [3.64, 8.18, 6.71], [7.28, 7.46, 1.37], [2.79, 8.38, 0.52], [6.22, 10.27, 1.39], [4.71, 6.2, 7.78], [1.28, 10.17, 3.93], [6.39, 9.41, 9.72], [0.49, 2.96, 0.43], [4.4, 1.15, 1.96], [6.54, 4.54, 7.81], [9.46, 5.38, 3.62], [0.61, 1.37, 2.53], [3.01, 10.13, 5.47], [5.15, 2.7, 4.12], [1.69, 3.85, 2.35], [5.44, 7.48, 2.91], [2.59, 2.01, 0.78], [3.44, 10.68, 7.91], [7.72, 8.46, 5.56], [4.17, 8.44, 9.05], [5.02, 2.0, 10.47], [8.8, 6.04, 8.2], [4.41, 2.38, 8.05], [10.28, 9.88, 8.82], [10.09, 3.96, 5.35], [8.27, 8.38, 8.42], [2.36, 4.42, 10.63], [5.78, 0.64, 8.49], [9.23, 1.67, 6.45], [5.86, 0.41, 3.65], [1.42, 8.13, 2.59], [9.64, 9.4, 6.57], [1.22, 6.39, 0.68], [10.02, 8.35, 4.27], [7.52, 6.67, 3.85], [0.52, 2.97, 7.22], [7.72, 1.86, 4.36], [1.87, 3.84, 5.33], [0.64, 1.82, 4.98], [8.44, 0.7, 2.14], [8.38, 4.52, 9.81], [10.2, 4.89, 1.27], [3.17, 7.81, 4.33], [7.24, 2.62, 8.95]]}}, "density": {"method": "The volume that VASP's r²SCAN gave after the learned potential's quench.", "known_error": "Against 31 measured amorphous metals it was 3% high on average, and its root-mean-square error in a change was 9%.", "g_per_cm3": 9.01}}